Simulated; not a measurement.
{"series": "Water molecules in amorphous In–Ga–Zn oxide (In:Ga:Zn = 3:1:1)", "what_changes": "the site", "about": "These values are gathered from the members' own records, and the series may have further members that aren't given here. A pair of members is compared in the methods that have both. The methods disagree on it if two put it in opposite orders, each by more than any stated margin, and it's otherwise too close to tell if one is within that margin. Signs are counted likewise. A percentage is null where the mean size is within the margin. Agreement between methods doesn't show that they're right.", "quantities": [{"quantity": "the formation energy at charge 0, as two hydroxyls, in eV", "methods_and_checks": ["Plane-wave PAW DFT in our DFT code, in periodic amorphous cells of about 72 metal atoms that a learned potential quenched and r²SCAN relaxed. r²SCAN found the structures, and the hybrids are single points there. DD-PBE0 has 1/ε∞ of exact exchange, and HISS is a double range-separated hybrid. Each site is an O that was chosen beside its cell's widest void. \"HSE06, relaxed\" is no single point, but has each structure converged again in HSE06. At each charge DFT relaxed starting structures about the site. Where a first round of those gave a form of the wanted sort, with an even number of electrons, a learned potential proposed more. The lowest form of that sort was taken, which needn't be the lowest in the cell. Where hops were searched, it then settled, step by step, into any lower minimum that it reaches with its charge kept, either over less than 0.2 eV or, if that minimum is no hop away, by a way no higher than its lowest hop. The film wasn't annealed about it. Only the neutral molecule was searched, whole or split into two hydroxyls. For those, each H in turn was also tried on every O within 6 Å of the chosen one, so they needn't be neighbours. The first starts lay within about 3.5 Å of the chosen O, and were followed wherever they relaxed to. No dispersion correction was added, which would lower a molecule's energy in the film. Its turning and rattling are treated as harmonic vibrations, which is crude in a wide void. A formation energy counts from the free molecule at rest. A site that has no such form, as one that traps nothing, has no value. At 30 sites of ten such defects in three compositions, r²SCAN's search was repeated with up to twice the starts and other random shakes. Of their 55 forms, 51 kept their energy within 0.05 eV. The other four differed by 0.3 to 0.5 eV (20 to 35% of r²SCAN's mean gap), two each way, so a search can miss a lower form. In cells four times as large, relaxed again in r²SCAN at the lower cutoff and with no new search, 55 formation energies moved by 0.13 eV, and 39 levels by 0.12 (root mean squares; both about 9% of that gap). Those of charged added O, of two holes and of two trapped electrons moved by up to 0.5. At the same structures, 16 r²SCAN levels differed in VASP by 0.04 eV, and 47 formation energies by 0.08 (root mean squares; 3 and 6% of that gap). No energy or level of this defect in an amorphous film was compared with a measurement, so those and their trends with composition are unchecked. In crystals, the enthalpies of making Zn(OH)₂, GaOOH and In(OH)₃ from their metals' oxides and water vapour were compared with measured ones, at 298 K and with r²SCAN's harmonic modes. HSE06's were 20% off (0.14 eV for each H₂O; a root mean square), within our bar of 0.2 eV, DD-PBE0's 19%, HISS's 18% and r²SCAN's 6%. HSE06's changes between metals were off by 97% of the measured changes (0.2 eV), which misses our bar of 50%, mostly as it binds GaOOH's water too weakly. The other hybrids' were about as far off, and r²SCAN's by 25%."], "members": [{"member": "cell 1, site 111", "r²SCAN": -1.37, "HSE06": -1.14, "DD-PBE0": -1.17, "HISS": -1.37, "HSE06, relaxed": -1.13}, {"member": "cell 2, site 113", "r²SCAN": -1.56, "HSE06": -1.24, "DD-PBE0": -1.27, "HISS": -1.45, "HSE06, relaxed": -1.24}, {"member": "cell 3, site 85", "r²SCAN": -0.99, "HSE06": -0.7, "DD-PBE0": -0.73, "HISS": -0.84, "HSE06, relaxed": -0.7}, {"member": "cell 4, site 103", "r²SCAN": -1.08, "HSE06": -0.79, "DD-PBE0": -0.82, "HISS": -0.95, "HSE06, relaxed": -0.79}, {"member": "cell 5, site 159", "r²SCAN": -1.24, "HSE06": -1.02, "DD-PBE0": -1.06, "HISS": -1.39, "HSE06, relaxed": -1.02}, {"member": "cell 6, site 88", "r²SCAN": -1.01, "HSE06": -0.72, "DD-PBE0": -0.75, "HISS": -0.89, "HSE06, relaxed": -0.69}, {"member": "cell 7, site 97", "r²SCAN": -0.78, "HSE06": -0.53, "DD-PBE0": -0.56, "HISS": -0.74, "HSE06, relaxed": -0.55}, {"member": "cell 8, site 92", "r²SCAN": -1.34, "HSE06": -1.07, "DD-PBE0": -1.1, "HISS": -1.32, "HSE06, relaxed": -1.07}], "agreement": {"margin": 0.05, "all methods": {"on_each_member's_sign": {"agree": 8, "disagree": 0}, "on_each_pair's_order": {"agree": 24, "disagree": 1, "too_close_to_tell": 3}}, "HSE06 against r²SCAN": {"on_each_member's_sign": {"agree": 8, "disagree": 0}, "on_each_pair's_order": {"agree": 25, "disagree": 0, "too_close_to_tell": 3}, "mean_difference": 0.27, "mean_absolute_difference_as_percent_of_the_mean_size": 23.1, "mean_absolute_difference_in_changes_between_members_as_percent_of_their_mean_size": 13.4}, "DD-PBE0 against r²SCAN": {"on_each_member's_sign": {"agree": 8, "disagree": 0}, "on_each_pair's_order": {"agree": 25, "disagree": 0, "too_close_to_tell": 3}, "mean_difference": 0.239, "mean_absolute_difference_as_percent_of_the_mean_size": 20.4, "mean_absolute_difference_in_changes_between_members_as_percent_of_their_mean_size": 14.2}, "HISS against r²SCAN": {"on_each_member's_sign": {"agree": 8, "disagree": 0}, "on_each_pair's_order": {"agree": 24, "disagree": 1, "too_close_to_tell": 3}, "mean_difference": 0.0525, "mean_absolute_difference_as_percent_of_the_mean_size": 7.7, "mean_absolute_difference_in_changes_between_members_as_percent_of_their_mean_size": 36.7}, "HSE06, relaxed against r²SCAN": {"on_each_member's_sign": {"agree": 8, "disagree": 0}, "on_each_pair's_order": {"agree": 25, "disagree": 0, "too_close_to_tell": 3}, "mean_difference": 0.273, "mean_absolute_difference_as_percent_of_the_mean_size": 23.3, "mean_absolute_difference_in_changes_between_members_as_percent_of_their_mean_size": 15.5}}}, {"quantity": "the formation energy at charge 0, as a whole molecule, in eV", "methods_and_checks": ["Plane-wave PAW DFT in our DFT code, in periodic amorphous cells of about 72 metal atoms that a learned potential quenched and r²SCAN relaxed. r²SCAN found the structures, and the hybrids are single points there. DD-PBE0 has 1/ε∞ of exact exchange, and HISS is a double range-separated hybrid. Each site is an O that was chosen beside its cell's widest void. \"HSE06, relaxed\" is no single point, but has each structure converged again in HSE06. At each charge DFT relaxed starting structures about the site. Where a first round of those gave a form of the wanted sort, with an even number of electrons, a learned potential proposed more. The lowest form of that sort was taken, which needn't be the lowest in the cell. Where hops were searched, it then settled, step by step, into any lower minimum that it reaches with its charge kept, either over less than 0.2 eV or, if that minimum is no hop away, by a way no higher than its lowest hop. The film wasn't annealed about it. Only the neutral molecule was searched, whole or split into two hydroxyls. For those, each H in turn was also tried on every O within 6 Å of the chosen one, so they needn't be neighbours. The first starts lay within about 3.5 Å of the chosen O, and were followed wherever they relaxed to. No dispersion correction was added, which would lower a molecule's energy in the film. Its turning and rattling are treated as harmonic vibrations, which is crude in a wide void. A formation energy counts from the free molecule at rest. A site that has no such form, as one that traps nothing, has no value. At 30 sites of ten such defects in three compositions, r²SCAN's search was repeated with up to twice the starts and other random shakes. Of their 55 forms, 51 kept their energy within 0.05 eV. The other four differed by 0.3 to 0.5 eV (20 to 35% of r²SCAN's mean gap), two each way, so a search can miss a lower form. In cells four times as large, relaxed again in r²SCAN at the lower cutoff and with no new search, 55 formation energies moved by 0.13 eV, and 39 levels by 0.12 (root mean squares; both about 9% of that gap). Those of charged added O, of two holes and of two trapped electrons moved by up to 0.5. At the same structures, 16 r²SCAN levels differed in VASP by 0.04 eV, and 47 formation energies by 0.08 (root mean squares; 3 and 6% of that gap). No energy or level of this defect in an amorphous film was compared with a measurement, so those and their trends with composition are unchecked. In crystals, the enthalpies of making Zn(OH)₂, GaOOH and In(OH)₃ from their metals' oxides and water vapour were compared with measured ones, at 298 K and with r²SCAN's harmonic modes. HSE06's were 20% off (0.14 eV for each H₂O; a root mean square), within our bar of 0.2 eV, DD-PBE0's 19%, HISS's 18% and r²SCAN's 6%. HSE06's changes between metals were off by 97% of the measured changes (0.2 eV), which misses our bar of 50%, mostly as it binds GaOOH's water too weakly. The other hybrids' were about as far off, and r²SCAN's by 25%."], "members": [{"member": "cell 1, site 111", "r²SCAN": -0.93, "HSE06": -0.65, "DD-PBE0": -0.67, "HISS": -0.75, "HSE06, relaxed": -0.65}, {"member": "cell 2, site 113", "r²SCAN": -1.25, "HSE06": -0.92, "DD-PBE0": -0.93, "HISS": -0.97, "HSE06, relaxed": -0.92}, {"member": "cell 3, site 85", "r²SCAN": -0.56, "HSE06": -0.13, "DD-PBE0": -0.14, "HISS": -0.09, "HSE06, relaxed": -0.12}, {"member": "cell 4, site 103", "r²SCAN": -0.6, "HSE06": -0.29, "DD-PBE0": -0.32, "HISS": -0.43, "HSE06, relaxed": -0.29}, {"member": "cell 5, site 159", "r²SCAN": -0.38, "HSE06": -0.08, "DD-PBE0": -0.1, "HISS": -0.22, "HSE06, relaxed": -0.08}, {"member": "cell 6, site 88", "r²SCAN": -0.82, "HSE06": -0.44, "DD-PBE0": -0.45, "HISS": -0.42, "HSE06, relaxed": -0.47}, {"member": "cell 7, site 97", "r²SCAN": -0.8, "HSE06": -0.52, "DD-PBE0": -0.55, "HISS": -0.68, "HSE06, relaxed": -0.53}, {"member": "cell 8, site 92", "r²SCAN": -0.58, "HSE06": -0.31, "DD-PBE0": -0.34, "HISS": -0.47, "HSE06, relaxed": -0.31}], "agreement": {"margin": 0.05, "all methods": {"on_each_member's_sign": {"agree": 8, "disagree": 0}, "on_each_pair's_order": {"agree": 21, "disagree": 1, "too_close_to_tell": 6}}, "HSE06 against r²SCAN": {"on_each_member's_sign": {"agree": 8, "disagree": 0}, "on_each_pair's_order": {"agree": 23, "disagree": 0, "too_close_to_tell": 5}, "mean_difference": 0.323, "mean_absolute_difference_as_percent_of_the_mean_size": 43.6, "mean_absolute_difference_in_changes_between_members_as_percent_of_their_mean_size": 20.1}, "DD-PBE0 against r²SCAN": {"on_each_member's_sign": {"agree": 8, "disagree": 0}, "on_each_pair's_order": {"agree": 23, "disagree": 0, "too_close_to_tell": 5}, "mean_difference": 0.302, "mean_absolute_difference_as_percent_of_the_mean_size": 40.9, "mean_absolute_difference_in_changes_between_members_as_percent_of_their_mean_size": 23.0}, "HISS against r²SCAN": {"on_each_member's_sign": {"agree": 8, "disagree": 0}, "on_each_pair's_order": {"agree": 21, "disagree": 1, "too_close_to_tell": 6}, "mean_difference": 0.236, "mean_absolute_difference_as_percent_of_the_mean_size": 31.9, "mean_absolute_difference_in_changes_between_members_as_percent_of_their_mean_size": 48.4}, "HSE06, relaxed against r²SCAN": {"on_each_member's_sign": {"agree": 8, "disagree": 0}, "on_each_pair's_order": {"agree": 23, "disagree": 0, "too_close_to_tell": 5}, "mean_difference": 0.319, "mean_absolute_difference_as_percent_of_the_mean_size": 43.1, "mean_absolute_difference_in_changes_between_members_as_percent_of_their_mean_size": 19.8}}}, {"quantity": "the energy of the lowest two hydroxyls over the lowest whole molecule's, in eV", "methods_and_checks": ["Plane-wave PAW DFT in our DFT code, in periodic amorphous cells of about 72 metal atoms that a learned potential quenched and r²SCAN relaxed. r²SCAN found the structures, and the hybrids are single points there. DD-PBE0 has 1/ε∞ of exact exchange, and HISS is a double range-separated hybrid. Each site is an O that was chosen beside its cell's widest void. \"HSE06, relaxed\" is no single point, but has each structure converged again in HSE06. At each charge DFT relaxed starting structures about the site. Where a first round of those gave a form of the wanted sort, with an even number of electrons, a learned potential proposed more. The lowest form of that sort was taken, which needn't be the lowest in the cell. Where hops were searched, it then settled, step by step, into any lower minimum that it reaches with its charge kept, either over less than 0.2 eV or, if that minimum is no hop away, by a way no higher than its lowest hop. The film wasn't annealed about it. Only the neutral molecule was searched, whole or split into two hydroxyls. For those, each H in turn was also tried on every O within 6 Å of the chosen one, so they needn't be neighbours. The first starts lay within about 3.5 Å of the chosen O, and were followed wherever they relaxed to. No dispersion correction was added, which would lower a molecule's energy in the film. Its turning and rattling are treated as harmonic vibrations, which is crude in a wide void. A formation energy counts from the free molecule at rest. A site that has no such form, as one that traps nothing, has no value. At 30 sites of ten such defects in three compositions, r²SCAN's search was repeated with up to twice the starts and other random shakes. Of their 55 forms, 51 kept their energy within 0.05 eV. The other four differed by 0.3 to 0.5 eV (20 to 35% of r²SCAN's mean gap), two each way, so a search can miss a lower form. In cells four times as large, relaxed again in r²SCAN at the lower cutoff and with no new search, 55 formation energies moved by 0.13 eV, and 39 levels by 0.12 (root mean squares; both about 9% of that gap). Those of charged added O, of two holes and of two trapped electrons moved by up to 0.5. At the same structures, 16 r²SCAN levels differed in VASP by 0.04 eV, and 47 formation energies by 0.08 (root mean squares; 3 and 6% of that gap). No energy or level of this defect in an amorphous film was compared with a measurement, so those and their trends with composition are unchecked. In crystals, the enthalpies of making Zn(OH)₂, GaOOH and In(OH)₃ from their metals' oxides and water vapour were compared with measured ones, at 298 K and with r²SCAN's harmonic modes. HSE06's were 20% off (0.14 eV for each H₂O; a root mean square), within our bar of 0.2 eV, DD-PBE0's 19%, HISS's 18% and r²SCAN's 6%. HSE06's changes between metals were off by 97% of the measured changes (0.2 eV), which misses our bar of 50%, mostly as it binds GaOOH's water too weakly. The other hybrids' were about as far off, and r²SCAN's by 25%."], "members": [{"member": "cell 1, site 111", "r²SCAN": -0.44, "HSE06": -0.49, "DD-PBE0": -0.51, "HISS": -0.62, "HSE06, relaxed": -0.49}, {"member": "cell 2, site 113", "r²SCAN": -0.31, "HSE06": -0.33, "DD-PBE0": -0.34, "HISS": -0.47, "HSE06, relaxed": -0.33}, {"member": "cell 3, site 85", "r²SCAN": -0.43, "HSE06": -0.57, "DD-PBE0": -0.59, "HISS": -0.74, "HSE06, relaxed": -0.58}, {"member": "cell 4, site 103", "r²SCAN": -0.48, "HSE06": -0.5, "DD-PBE0": -0.5, "HISS": -0.51, "HSE06, relaxed": -0.49}, {"member": "cell 5, site 159", "r²SCAN": -0.86, "HSE06": -0.94, "DD-PBE0": -0.96, "HISS": -1.17, "HSE06, relaxed": -0.94}, {"member": "cell 6, site 88", "r²SCAN": -0.19, "HSE06": -0.27, "DD-PBE0": -0.29, "HISS": -0.47, "HSE06, relaxed": -0.23}, {"member": "cell 7, site 97", "r²SCAN": 0.01, "HSE06": 0.0, "DD-PBE0": -0.01, "HISS": -0.06, "HSE06, relaxed": -0.01}, {"member": "cell 8, site 92", "r²SCAN": -0.77, "HSE06": -0.75, "DD-PBE0": -0.77, "HISS": -0.85, "HSE06, relaxed": -0.76}], "agreement": {"margin": 0.05, "all methods": {"on_each_member's_sign": {"agree": 7, "disagree": 0, "too_close_to_tell": 1}, "on_each_pair's_order": {"agree": 22, "disagree": 0, "too_close_to_tell": 6}}, "HSE06 against r²SCAN": {"on_each_member's_sign": {"agree": 7, "disagree": 0, "too_close_to_tell": 1}, "on_each_pair's_order": {"agree": 25, "disagree": 0, "too_close_to_tell": 3}, "mean_difference": -0.0475, "mean_absolute_difference_as_percent_of_the_mean_size": 12.0, "mean_absolute_difference_in_changes_between_members_as_percent_of_their_mean_size": 17.7}, "DD-PBE0 against r²SCAN": {"on_each_member's_sign": {"agree": 7, "disagree": 0, "too_close_to_tell": 1}, "on_each_pair's_order": {"agree": 24, "disagree": 0, "too_close_to_tell": 4}, "mean_difference": -0.0625, "mean_absolute_difference_as_percent_of_the_mean_size": 14.3, "mean_absolute_difference_in_changes_between_members_as_percent_of_their_mean_size": 18.9}, "HISS against r²SCAN": {"on_each_member's_sign": {"agree": 7, "disagree": 0, "too_close_to_tell": 1}, "on_each_pair's_order": {"agree": 22, "disagree": 0, "too_close_to_tell": 6}, "mean_difference": -0.177, "mean_absolute_difference_as_percent_of_the_mean_size": 40.7, "mean_absolute_difference_in_changes_between_members_as_percent_of_their_mean_size": 39.7}, "HSE06, relaxed against r²SCAN": {"on_each_member's_sign": {"agree": 7, "disagree": 0, "too_close_to_tell": 1}, "on_each_pair's_order": {"agree": 25, "disagree": 0, "too_close_to_tell": 3}, "mean_difference": -0.045, "mean_absolute_difference_as_percent_of_the_mean_size": 10.9, "mean_absolute_difference_in_changes_between_members_as_percent_of_their_mean_size": 16.6}}}]}